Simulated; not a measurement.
{"formula": "PbPaBr6", "space_group": "R-3", "property": "effective masses", "method": {"name": "r²SCAN+rVV10 without spin–orbit coupling or phonons, as the bare bands' conductivity masses, averaged over each edge's carriers at 300 K", "program": "The DFT code and BoltzTraP2 26.3.1"}, "notes": ["A carrier's mass is the harmonic mean over directions.", "The distance to the next band is the least at one k-point, among the states within 0.1 eV of the edge.", "A density-of-states mass is that of one band with both spins which would hold as many carriers.", "The moments are held in their order, which a real crystal may have lost at 300 K. Another order, even of nearly the same energy, can halve or double a heavy mass.", "Values are capped at 50 mₑ. A heavier mass is only rough, and the interpolation's noise can make it far too light.", "In reality an actinide's 5f bands are much changed by spin–orbit coupling and by correlation, which are left out, so the figures for any edge that is made of them are only a rough guide.", "Coordinates of k are in the reciprocal axes of the conventional cell.", "The remaining notes are on the crystal's structure and ground state.", "Few compounds of Pa have been made, so a missing competing phase is likelier than usual.", "A partly filled 5f shell has several states in r²SCAN, and a calculation can end in one that is up to 0.1 eV per atom above the lowest, with another gap and another ranking of the magnetic orders.", "r²SCAN puts the filled 5f levels of protactinium too high and the empty ones too low, so the real gap may be much wider than r²SCAN's, as it was by 1.5 to 2 eV in our tests of three dioxides.", "The ground state's two gaps alone don't show whether spin–orbit coupling has inverted the bands.", "With spin–orbit coupling a gap in r²SCAN+rVV10 is usually too narrow, unless the bands are inverted, so it needn't be nearer the real one than the gap without.", "r²SCAN+rVV10 can choose the wrong magnetic order, or give one to a crystal that really has none."], "caution": "Some of these results are doubtful; see the notes after them.", "structure": {"cell": {"a": 7.028, "c": 19.637}, "sites": [["Pb", "3a", 0, 0, 0], ["Pa", "3b", 0, 0, 0.5], ["Br", "18f", 0.0273, 0.341, 0.4187]], "relaxed_in": "r²SCAN+rVV10", "starting_structure": "a calculated one from the Alexandria database"}, "values": {"electron_mass_mₑ": 3.2, "electron_masses_by_direction_mₑ": {"in the ab plane": 3.5, "along c": 2.8}, "electron_density_of_states_mass_mₑ": 4.3, "effective_density_of_conduction_states_at_300_K_per_cm3": 2.2e+20, "conduction_bottom_at": "zone-boundary point k = (0, 0.5, 1)", "distance_to_the_next_conduction_band_of_its_spin_eV": 0.01, "distance_to_the_conduction_bottom_of_the_other_spin_eV": 0.44, "hole_mass_mₑ": "over 50", "hole_masses_by_direction_mₑ": {"in the ab plane": "over 50", "along c": "over 50"}, "hole_density_of_states_mass_mₑ": 25, "effective_density_of_valence_states_at_300_K_per_cm3": 3.2e+21, "valence_top_at": "zone-boundary point k = (0, 0, 1.5)", "distance_to_the_next_valence_band_of_its_spin_eV": 1.93, "distance_to_the_valence_top_of_the_other_spin_eV": 1.92}, "ground_state": {"method": "r²SCAN+rVV10", "program": "dft", "energy_above_hull_meV_per_atom": 21, "magnetic_order": "ferromagnetic", "kind_of_order_is_decided_in_this_method": false}, "notes_on_the_results": {"notes": ["The valence band comes within 0.02 eV of its top at the zone-boundary point k = (0, 0.5, 1) too.", "Holes, whose edge lies at the zone-boundary point k = (0, 0, 1.5): 9300 mₑ in the ab plane and 8600 along c, with a harmonic mean of 9100. Their band comes within 0.02 eV of that edge at the zone-boundary point k = (0, 0.5, 1), where the gap counts as direct. Their density-of-states mass, that of one band with both spins which would hold as many carriers as all their valleys do, is 25.3 mₑ. At the edge's own wavevector, the next band of its spin lies 2.17 eV lower. Among the states within 0.1 eV of the edge, that vertical distance falls to about 1.93 eV. The other spin's edge lies about 1.92 eV lower.", "The gap of these bands, 1.09 eV, is well under HSE06's, 3.07, so their edges may be other states than the real ones, or have other shapes.", "The remaining notes are on the crystal's structure and ground state.", "The ground state's moments on protactinium are the spins alone, without the orbital moments that spin–orbit coupling brings. The real moments on protactinium, and their order, may be quite different, or they may vanish.", "The magnetic order is undecided, since the lowest states are too close to rank with confidence. The spins lie 7.0 Å or more apart and hardly couple, so they would be paramagnetic at all but the lowest temperatures.", "The gap depends on the order: in r²SCAN+rVV10 and on the same k-points, another state, with opposed spins and no net moment, has a gap that is 0.10 eV wider."], "on_the_method": {"known_error": "We have no test on magnets or on bands as narrow as its electrons' and holes', whose masses depend strongly on the functional, and whose real carriers often hop as small polarons."}}, "run_times": {"this_property": ["r²SCAN+rVV10 single point with band energies, 5 runs (8 atoms, 162 k-points, spin-polarised): from 13 s (bands at 40 k-points) to 33 s (bands at 320 k-points) on 16 vCPUs (Intel Xeon), summing to 1.9 min.", "BoltzTraP2, band interpolation and Boltzmann transport (8 atoms, 6 bands, 342 irreducible k-points): 8 s on 4 vCPUs (Intel Xeon).", "Together these used 31 vCPU-minutes."]}}